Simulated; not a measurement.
{"formula": "Au2SnBi", "space_group": "Pmmn", "property": "Bader charges", "method": {"name": "r²SCAN+rVV10, with Bader's analysis of the density", "program": "our DFT code", "known_error": "In our tests on over 100 crystals, our DFT code's and VASP's mean charges of an element differed by 0.01 e in the median, and by about 0.3 e at most, in perchlorates, where our DFT code's match a calculation with all the electrons."}, "notes": ["A Bader charge is not an oxidation state: in a salt it's usually smaller, and in an alloy it also counts how the atoms share the space.", "Our own script averages the atoms' charges, and gives any maximum of the density on a bond between two like atoms of a non-metal or metalloid to those atoms.", "Electrons between the atoms, as in an electride, count as an atom's unless the density has a maximum there.", "The values leave out spin–orbit coupling."], "values": {"mean_charges_e": {"Au": -0.61, "Sn": 0.74, "Bi": 0.48}, "mean_basin_volumes_Å3": {"Au": 23.4, "Sn": 21.6, "Bi": 27.2}}, "structure": {"origin_choice": 2, "cell": {"a": 4.388, "b": 5.561, "c": 7.837}, "sites": [["Au", "4e", 0.25, 0.5002, 0.2307], ["Sn", "2a", 0.25, 0.25, 0.9159], ["Bi", "2b", 0.25, 0.75, 0.5782]], "relaxed_in": "r²SCAN+rVV10", "starting_structure": "a calculated one from the Alexandria database"}, "ground_state": {"method": "r²SCAN+rVV10", "program": "our DFT code", "energy_above_hull_meV_per_atom": 0, "magnetic_order": "none"}, "run_times": {"this_property": ["Our DFT code, r²SCAN+rVV10 single point with Bader charges (8 atoms, 480 k-points): 15 s on 16 vCPUs (AMD EPYC)."]}}